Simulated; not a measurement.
{"material": "amorphous Tm₂Zr₂O₇ on 4H-SiC", "family": "amorphous insulators on GaN and silicon carbide", "design": {"channel": "4H-SiC", "host": "Zr", "guest": "Tm", "share": 0.5, "nitrogen": 0}, "what": "one periodic stack of amorphous Tm₂Zr₂O₇ and 4H-SiC(0001), with two interfaces", "formula": "Tm16Zr16C120H24O68Si120", "method": "Quenched from the melt with the learned potential PET-MAD, and partly relaxed in r²SCAN (our DFT code) with the channel's inner planes held. The barriers use this stack's line-up, HSE06 edges for the channel, and dielectric-dependent PBE0 edges for the vibrating glass. The channel is two mirrored halves, whose backs are capped with hydrogen and face each other across a gap.", "check_against_measurements": {"summary": "Barriers for holes were compared with 18 photoemission values from three groups, mostly of simple oxides on GaN. A change of insulator within one group's values was 0.63 eV off, against 1.03 eV for predicting no change, but among the metal oxides alone it was hardly better than predicting no change. Barriers for electrons failed the same check (1.6 eV off, no better than no change), and oxynitrides, the interface's own dipole and the other properties are unchecked.", "properties": {"barrier for holes": {"bar": "missed, with an error in a change of 0.63 eV, where 0.5 was allowed and predicting no change gives 1.03", "least_change_taken_as_resolved": "0.65 eV"}}, "failed": {"barrier for electrons": "an error in a change of 1.63 eV, against a bar of 0.50 and 1.60 for predicting no change"}}, "known_limit": "Against 12 measured cases on GaN and SiC, ten of this method's conduction edges were within about 0.8 eV, as often high as low. MgO's was about 3 eV too low, and that of an oxide of Al and Ti 1.5 eV too high. So a change in the barrier for electrons between insulators was no better than predicting none. Where our DFT code holds a lanthanide's 4f shell in the core, it uses pslibrary's PAW files with an added f projector. That projector was set by agreement with VASP, so a repeat in VASP isn't wholly independent.", "caveats": ["The learned potential treated Tm as Lu. DFT has Tm with its 4f shell in the core, so the edges leave out any 4f levels.", "By our own rule, a cell is partly crystallised if its cations' strongest Bragg peak is over half a perfect crystal's. Glassy ones have 0.15 to 0.4 of it, and some lie between.", "The hybrid's gaps of these glasses can miss those of real films by about 2 eV either way. Silica's is 9.9 eV against a measured 8.9 (Afanas'ev and Stesmans, 2000), and MgO's barriers on GaN are 2.3 eV for holes and 0.1 for electrons, against a measured 1.2 and 2.8 (Supardan and colleagues, 2019)."], "quench_ps": 13.8, "partly_crystallised": false, "strongest_bragg_peak_of_the_cations": 0.409, "barriers_ev": {"electrons": 0.307, "holes": 2.391}, "r2scan_gap_at_one_k_point_ev": 2.714, "largest_force_left_ev_angstrom": 0.092, "structure_from_learned_potential": {"lattice_angstrom": [[9.228, 5.328, 0.0], [-9.228, 5.328, 0.0], [0.0, 0.0, 44.21]], "sites_fractional": [["Si", 0.0011, 0.4989, 0.6181], ["Si", 0.1655, 0.8302, 0.621], ["Si", 0.9977, 0.9966, 0.6212], ["Si", 0.168, 0.3325, 0.62], ["Si", 0.3339, 0.6675, 0.6199], ["Si", 0.3374, 0.1737, 0.6203], ["Si", 0.5008, 0.5057, 0.6175], ["Si", 0.6663, 0.8356, 0.621], ["Si", 0.4997, 0.9998, 0.622], ["Si", 0.6654, 0.3379, 0.62], ["Si", 0.8336, 0.6661, 0.6196], ["Si", 0.8363, 0.1709, 0.621], ["C", 0.1674, 0.6678, 0.6054], ["C", 0.3335, 0.0014, 0.6077], ["C", 0.1663, 0.164, 0.6064], ["C", 0.3321, 0.5011, 0.6051], ["C", 0.5005, 0.8359, 0.6063], ["C", 0.5008, 0.3366, 0.605], ["C", 0.6697, 0.671, 0.6053], ["C", 0.8344, 0.0027, 0.6069], ["C", 0.6662, 0.1684, 0.6074], ["C", 0.8329, 0.5001, 0.6055], ["C", 0.0006, 0.8325, 0.6061], ["C", 0.001, 0.3324, 0.6051], ["Si", 0.167, 0.6672, 0.5628], ["Si", 0.3333, 0.0, 0.5637], ["Si", 0.1663, 0.1657, 0.5633], ["Si", 0.3327, 0.5002, 0.5627], ["Si", 0.5002, 0.8341, 0.5634], ["Si", 0.5, 0.3335, 0.5626], ["Si", 0.6675, 0.6679, 0.5628], ["Si", 0.8337, 0.0007, 0.5636], ["Si", 0.6664, 0.1666, 0.5637], ["Si", 0.8328, 0.4999, 0.5628], ["Si", 0.0002, 0.8333, 0.5632], ["Si", 0.0, 0.3326, 0.5628], ["C", 0.1667, 0.5, 0.5488], ["C", 0.3333, 0.8333, 0.5488], ["C", 0.1667, 1.0, 0.5488], ["C", 0.3333, 0.3333, 0.5488], ["C", 0.5, 0.6667, 0.5488], ["C", 0.5, 0.1667, 0.5488], ["C", 0.6667, 0.5, 0.5488], ["C", 0.8333, 0.8333, 0.5488], ["C", 0.6667, 1.0, 0.5488], ["C", 0.8333, 0.3333, 0.5488], ["C", 0.0, 0.6667, 0.5488], ["C", 0.0, 0.1667, 0.5488], ["Si", 0.1667, 0.5, 0.506], ["Si", 0.3333, 0.8333, 0.506], ["Si", 0.1667, 1.0, 0.506], ["Si", 0.3333, 0.3333, 0.506], ["Si", 0.5, 0.6667, 0.506], ["Si", 0.5, 0.1667, 0.506], ["Si", 0.6667, 0.5, 0.506], ["Si", 0.8333, 0.8333, 0.506], ["Si", 0.6667, 1.0, 0.506], ["Si", 0.8333, 0.3333, 0.506], ["Si", 0.0, 0.6667, 0.506], ["Si", 0.0, 0.1667, 0.506], ["C", 0.1667, 0.6667, 0.4917], ["C", 0.3333, 0.0, 0.4917], ["C", 0.1667, 0.1667, 0.4917], ["C", 0.3333, 0.5, 0.4917], ["C", 0.5, 0.8333, 0.4917], ["C", 0.5, 0.3333, 0.4917], ["C", 0.6667, 0.6667, 0.4917], ["C", 0.8333, 0.0, 0.4917], ["C", 0.6667, 0.1667, 0.4917], ["C", 0.8333, 0.5, 0.4917], ["C", 0.0, 0.8333, 0.4917], ["C", 0.0, 0.3333, 0.4917], ["Si", 0.1667, 0.6667, 0.449], ["Si", 0.3333, 0.0, 0.449], ["Si", 0.1667, 0.1667, 0.449], ["Si", 0.3333, 0.5, 0.449], ["Si", 0.5, 0.8333, 0.449], ["Si", 0.5, 0.3333, 0.449], ["Si", 0.6667, 0.6667, 0.449], ["Si", 0.8333, 0.0, 0.449], ["Si", 0.6667, 0.1667, 0.449], ["Si", 0.8333, 0.5, 0.449], ["Si", 0.0, 0.8333, 0.449], ["Si", 0.0, 0.3333, 0.449], ["C", 1.0, 0.5, 0.4349], ["C", 0.1667, 0.8333, 0.4349], ["C", 0.0, 0.0, 0.4349], ["C", 0.1667, 0.3333, 0.4349], ["C", 0.3333, 0.6667, 0.4349], ["C", 0.3333, 0.1667, 0.4349], ["C", 0.5, 0.5, 0.4349], ["C", 0.6667, 0.8333, 0.4349], ["C", 0.5, 1.0, 0.4349], ["C", 0.6667, 0.3333, 0.4349], ["C", 0.8333, 0.6667, 0.4349], ["C", 0.8333, 0.1667, 0.4349], ["Si", 1.0, 0.5, 0.3921], ["Si", 0.1667, 0.8333, 0.3921], ["Si", 0.0, 0.0, 0.3921], ["Si", 0.1667, 0.3333, 0.3921], ["Si", 0.3333, 0.6667, 0.3921], ["Si", 0.3333, 0.1667, 0.3921], ["Si", 0.5, 0.5, 0.3921], ["Si", 0.6667, 0.8333, 0.3921], ["Si", 0.5, 1.0, 0.3921], ["Si", 0.6667, 0.3333, 0.3921], ["Si", 0.8333, 0.6667, 0.3921], ["Si", 0.8333, 0.1667, 0.3921], ["C", 0.1667, 0.6667, 0.3778], ["C", 0.3333, 0.0, 0.3778], ["C", 0.1667, 0.1667, 0.3778], ["C", 0.3333, 0.5, 0.3778], ["C", 0.5, 0.8333, 0.3778], ["C", 0.5, 0.3333, 0.3778], ["C", 0.6667, 0.6667, 0.3778], ["C", 0.8333, 0.0, 0.3778], ["C", 0.6667, 0.1667, 0.3778], ["C", 0.8333, 0.5, 0.3778], ["C", 0.0, 0.8333, 0.3778], ["C", 0.0, 0.3333, 0.3778], ["H", 0.1667, 0.6667, 0.3536], ["H", 0.3333, 0.0, 0.3536], ["H", 0.1667, 0.1667, 0.3536], ["H", 0.3333, 0.5, 0.3536], ["H", 0.5, 0.8333, 0.3536], ["H", 0.5, 0.3333, 0.3536], ["H", 0.6667, 0.6667, 0.3536], ["H", 0.8333, 0.0, 0.3536], ["H", 0.6667, 0.1667, 0.3536], ["H", 0.8333, 0.5, 0.3536], ["H", 0.0, 0.8333, 0.3536], ["H", 0.0, 0.3333, 0.3536], ["Si", 0.0028, 0.5061, 0.0003], ["Si", 0.1671, 0.8392, 0.9998], ["Si", 0.0009, 0.0045, 0.9999], ["Si", 0.1631, 0.3344, 0.9998], ["Si", 0.339, 0.6721, 0.9997], ["Si", 0.3364, 0.1729, 0.0014], ["Si", 0.5016, 0.5038, 0.9986], ["Si", 0.6673, 0.837, 0.9985], ["Si", 0.498, 0.0019, 0.9997], ["Si", 0.6672, 0.3367, 0.0016], ["Si", 0.8297, 0.6652, 0.9991], ["Si", 0.8296, 0.1715, 0.0007], ["C", 0.1708, 0.6727, 0.0136], ["C", 0.3328, 0.0031, 0.0145], ["C", 0.1668, 0.1701, 0.0145], ["C", 0.3332, 0.5015, 0.0131], ["C", 0.5021, 0.8371, 0.014], ["C", 0.5019, 0.3394, 0.0146], ["C", 0.6665, 0.6699, 0.0135], ["C", 0.8334, 0.0039, 0.0133], ["C", 0.6636, 0.1684, 0.015], ["C", 0.8351, 0.5031, 0.0145], ["C", 0.9974, 0.8345, 0.0134], ["C", 0.9988, 0.337, 0.0144], ["Si", 0.1677, 0.668, 0.0567], ["Si", 0.3332, 0.0002, 0.057], ["Si", 0.1665, 0.1673, 0.057], ["Si", 0.3335, 0.5002, 0.0564], ["Si", 0.5004, 0.8339, 0.0567], ["Si", 0.5003, 0.3347, 0.0571], ["Si", 0.6666, 0.6673, 0.0565], ["Si", 0.8331, 0.0003, 0.0565], ["Si", 0.666, 0.1667, 0.0572], ["Si", 0.8338, 0.5006, 0.0571], ["Si", 0.9993, 0.8333, 0.0566], ["Si", 0.9998, 0.334, 0.057], ["C", 0.1667, 0.5, 0.0711], ["C", 0.3333, 0.8333, 0.0711], ["C", 0.1667, 1.0, 0.0711], ["C", 0.3333, 0.3333, 0.0711], ["C", 0.5, 0.6667, 0.0711], ["C", 0.5, 0.1667, 0.0711], ["C", 0.6667, 0.5, 0.0711], ["C", 0.8333, 0.8333, 0.0711], ["C", 0.6667, 1.0, 0.0711], ["C", 0.8333, 0.3333, 0.0711], ["C", 0.0, 0.6667, 0.0711], ["C", 0.0, 0.1667, 0.0711], ["Si", 0.1667, 0.5, 0.1139], ["Si", 0.3333, 0.8333, 0.1139], ["Si", 0.1667, 1.0, 0.1139], ["Si", 0.3333, 0.3333, 0.1139], ["Si", 0.5, 0.6667, 0.1139], ["Si", 0.5, 0.1667, 0.1139], ["Si", 0.6667, 0.5, 0.1139], ["Si", 0.8333, 0.8333, 0.1139], ["Si", 0.6667, 1.0, 0.1139], ["Si", 0.8333, 0.3333, 0.1139], ["Si", 0.0, 0.6667, 0.1139], ["Si", 0.0, 0.1667, 0.1139], ["C", 0.1667, 0.6667, 0.1282], ["C", 0.3333, 0.0, 0.1282], ["C", 0.1667, 0.1667, 0.1282], ["C", 0.3333, 0.5, 0.1282], ["C", 0.5, 0.8333, 0.1282], ["C", 0.5, 0.3333, 0.1282], ["C", 0.6667, 0.6667, 0.1282], ["C", 0.8333, 0.0, 0.1282], ["C", 0.6667, 0.1667, 0.1282], ["C", 0.8333, 0.5, 0.1282], ["C", 0.0, 0.8333, 0.1282], ["C", 0.0, 0.3333, 0.1282], ["Si", 0.1667, 0.6667, 0.1709], ["Si", 0.3333, 0.0, 0.1709], ["Si", 0.1667, 0.1667, 0.1709], ["Si", 0.3333, 0.5, 0.1709], ["Si", 0.5, 0.8333, 0.1709], ["Si", 0.5, 0.3333, 0.1709], ["Si", 0.6667, 0.6667, 0.1709], ["Si", 0.8333, 0.0, 0.1709], ["Si", 0.6667, 0.1667, 0.1709], ["Si", 0.8333, 0.5, 0.1709], ["Si", 0.0, 0.8333, 0.1709], ["Si", 0.0, 0.3333, 0.1709], ["C", 1.0, 0.5, 0.185], ["C", 0.1667, 0.8333, 0.185], ["C", 0.0, 0.0, 0.185], ["C", 0.1667, 0.3333, 0.185], ["C", 0.3333, 0.6667, 0.185], ["C", 0.3333, 0.1667, 0.185], ["C", 0.5, 0.5, 0.185], ["C", 0.6667, 0.8333, 0.185], ["C", 0.5, 1.0, 0.185], ["C", 0.6667, 0.3333, 0.185], ["C", 0.8333, 0.6667, 0.185], ["C", 0.8333, 0.1667, 0.185], ["Si", 1.0, 0.5, 0.2278], ["Si", 0.1667, 0.8333, 0.2278], ["Si", 0.0, 0.0, 0.2278], ["Si", 0.1667, 0.3333, 0.2278], ["Si", 0.3333, 0.6667, 0.2278], ["Si", 0.3333, 0.1667, 0.2278], ["Si", 0.5, 0.5, 0.2278], ["Si", 0.6667, 0.8333, 0.2278], ["Si", 0.5, 1.0, 0.2278], ["Si", 0.6667, 0.3333, 0.2278], ["Si", 0.8333, 0.6667, 0.2278], ["Si", 0.8333, 0.1667, 0.2278], ["C", 0.1667, 0.6667, 0.2421], ["C", 0.3333, 0.0, 0.2421], ["C", 0.1667, 0.1667, 0.2421], ["C", 0.3333, 0.5, 0.2421], ["C", 0.5, 0.8333, 0.2421], ["C", 0.5, 0.3333, 0.2421], ["C", 0.6667, 0.6667, 0.2421], ["C", 0.8333, 0.0, 0.2421], ["C", 0.6667, 0.1667, 0.2421], ["C", 0.8333, 0.5, 0.2421], ["C", 0.0, 0.8333, 0.2421], ["C", 0.0, 0.3333, 0.2421], ["H", 0.1667, 0.6667, 0.2663], ["H", 0.3333, 0.0, 0.2663], ["H", 0.1667, 0.1667, 0.2663], ["H", 0.3333, 0.5, 0.2663], ["H", 0.5, 0.8333, 0.2663], ["H", 0.5, 0.3333, 0.2663], ["H", 0.6667, 0.6667, 0.2663], ["H", 0.8333, 0.0, 0.2663], ["H", 0.6667, 0.1667, 0.2663], ["H", 0.8333, 0.5, 0.2663], ["H", 0.0, 0.8333, 0.2663], ["H", 0.0, 0.3333, 0.2663], ["Zr", 0.3246, 0.7877, 0.692], ["O", 0.3344, 0.3655, 0.7144], ["Zr", 0.1873, 0.2377, 0.7489], ["O", 0.524, 0.8476, 0.8946], ["O", 0.0896, 0.192, 0.7933], ["O", 0.756, 0.5968, 0.8068], ["Tm", 0.4794, 0.2086, 0.8613], ["O", 0.3505, 0.6692, 0.9621], ["O", 0.6546, 0.3433, 0.6579], ["O", 0.5324, 0.4405, 0.7627], ["Zr", 0.6717, 0.1818, 0.6845], ["Zr", 0.9202, 0.4051, 0.876], ["O", 0.3571, 0.4833, 0.8346], ["O", 0.8186, 0.1776, 0.9638], ["Tm", 0.6386, 0.1657, 0.9354], ["Tm", 0.1839, 0.0206, 0.6835], ["O", 0.8377, 0.6627, 0.6573], ["O", 0.0644, 0.3639, 0.8518], ["O", 0.1499, 0.6051, 0.7057], ["Zr", 0.9828, 0.739, 0.8195], ["O", 0.7444, 0.9816, 0.8297], ["Zr", 0.6628, 0.0266, 0.8644], ["O", 0.7317, 0.2578, 0.8546], ["Tm", 0.0574, 0.376, 0.6875], ["O", 0.0216, 0.5253, 0.9633], ["O", 0.5022, 0.0036, 0.6602], ["Tm", 0.5919, 0.933, 0.7602], ["O", 0.0139, 0.0192, 0.9627], ["O", 0.2725, 0.1899, 0.8565], ["O", 0.3054, 0.0103, 0.9001], ["Zr", 0.5175, 0.2422, 0.7576], ["O", 0.0407, 0.3534, 0.9081], ["O", 0.7736, 0.1262, 0.9028], ["O", 0.0933, 0.0568, 0.7235], ["O", 0.8355, 0.4829, 0.9092], ["O", 0.2665, 0.9196, 0.7141], ["O", 0.5921, 0.7072, 0.7747], ["O", 0.4754, 0.0084, 0.8533], ["O", 0.9647, 0.9169, 0.8382], ["O", 0.6618, 0.8339, 0.9615], ["Zr", 0.4979, 0.3883, 0.6868], ["O", 0.6471, 0.6349, 0.9081], ["O", 0.336, 0.6762, 0.6565], ["O", 0.67, 0.8356, 0.6575], ["O", 0.3007, 0.1316, 0.7644], ["O", 0.8374, 0.1865, 0.6587], ["Tm", 0.9924, 0.6821, 0.9312], ["O", 0.3375, 0.1754, 0.9646], ["O", 0.3055, 0.4535, 0.7737], ["O", 0.5359, 0.3355, 0.8193], ["O", 0.6323, 0.5932, 0.7112], ["Zr", 0.1781, 0.5141, 0.9356], ["O", 0.0002, 0.4942, 0.6545], ["Tm", 0.2346, 0.3582, 0.8759], ["Zr", 0.9044, 0.0054, 0.8009], ["O", 0.1326, 0.1495, 0.9064], ["O", 0.1433, 0.3325, 0.9627], ["Tm", 0.9522, 0.5947, 0.6903], ["O", 0.6038, 0.1327, 0.7772], ["O", 0.9285, 0.8514, 0.7798], ["Tm", 0.1392, 0.4063, 0.8068], ["O", 0.154, 0.8372, 0.8512], ["Tm", 0.9568, 0.1524, 0.9322], ["Zr", 0.5079, 0.5068, 0.8048], ["O", 0.0388, 0.2965, 0.7341], ["O", 0.1644, 0.8253, 0.6589], ["O", 0.9904, 0.9751, 0.6587], ["O", 0.9343, 0.5426, 0.8422], ["O", 0.5503, 0.2871, 0.9069], ["Tm", 0.311, 0.8322, 0.8808], ["O", 0.8196, 0.6432, 0.9622], ["O", 0.666, 0.3387, 0.9645], ["O", 0.9285, 0.3466, 0.7912], ["O", 0.1597, 0.8508, 0.9625], ["O", 0.7543, 0.4079, 0.7605], ["O", 0.5132, 0.5101, 0.9613], ["Tm", 0.7985, 0.7973, 0.6857], ["O", 0.4545, 0.7802, 0.7253], ["O", 0.0998, 0.742, 0.7862], ["O", 0.5034, 0.5107, 0.6541], ["Tm", 0.4489, 0.5825, 0.7378], ["O", 0.0222, 0.8687, 0.9084], ["Zr", 0.1172, 0.9902, 0.8703], ["Zr", 0.1939, 0.0342, 0.9361], ["Tm", 0.7642, 0.3882, 0.8112], ["O", 0.6749, 0.0848, 0.7222], ["O", 0.9317, 0.7423, 0.7211], ["Tm", 0.1243, 0.8954, 0.7513], ["O", 0.8137, 0.051, 0.7659], ["O", 0.1672, 0.3258, 0.6563], ["O", 0.852, 0.3637, 0.7066], ["O", 0.3434, 0.5305, 0.9093], ["O", 0.5372, 0.2449, 0.7121], ["O", 0.3497, 0.1937, 0.6581], ["Tm", 0.764, 0.6284, 0.7567], ["Zr", 0.6482, 0.4737, 0.9305], ["O", 0.149, 0.6477, 0.906], ["Zr", 0.8412, 0.2625, 0.7503], ["Zr", 0.5317, 0.708, 0.9271], ["O", 0.4958, 0.0042, 0.9631]]}, "structure_after_r2scan": {"lattice_angstrom": [[9.228, 5.328, 0.0], [-9.228, 5.328, 0.0], [0.0, 0.0, 44.21]], "sites_fractional": [["Si", 0.9983, 0.4971, 0.6185], ["Si", 0.1666, 0.8296, 0.6205], ["Si", 0.0036, 0.9991, 0.6202], ["Si", 0.1675, 0.3324, 0.6199], ["Si", 0.3328, 0.6647, 0.6199], ["Si", 0.336, 0.1701, 0.6182], ["Si", 0.4997, 0.5031, 0.6182], ["Si", 0.6699, 0.8344, 0.6221], ["Si", 0.4967, 0.9965, 0.62], ["Si", 0.6659, 0.3363, 0.6202], ["Si", 0.8337, 0.6675, 0.6201], ["Si", 0.8343, 0.1674, 0.6203], ["C", 0.1662, 0.6652, 0.6056], ["C", 0.3322, 0.9992, 0.606], ["C", 0.1675, 0.1659, 0.6055], ["C", 0.3324, 0.4997, 0.6051], ["C", 0.5017, 0.8328, 0.6066], ["C", 0.5019, 0.3358, 0.605], ["C", 0.6685, 0.6689, 0.6059], ["C", 0.836, 0.0013, 0.6069], ["C", 0.6655, 0.167, 0.6069], ["C", 0.832, 0.5003, 0.6058], ["C", 0.0011, 0.832, 0.606], ["C", 0.9997, 0.3315, 0.6052], ["Si", 0.1666, 0.6665, 0.563], ["Si", 0.3327, 0.9993, 0.563], ["Si", 0.1663, 0.1663, 0.5629], ["Si", 0.3328, 0.4999, 0.5628], ["Si", 0.5007, 0.833, 0.5635], ["Si", 0.5006, 0.3338, 0.5625], ["Si", 0.6672, 0.6675, 0.5632], ["Si", 0.8339, 0.0002, 0.5636], ["Si", 0.6665, 0.1669, 0.5634], ["Si", 0.8325, 0.5, 0.563], ["Si", 0.0002, 0.8329, 0.5632], ["Si", 0.9999, 0.3326, 0.5629], ["C", 0.1667, 0.5, 0.5488], ["C", 0.3333, 0.8333, 0.5488], ["C", 0.1667, 1.0, 0.5488], ["C", 0.3333, 0.3333, 0.5488], ["C", 0.5, 0.6667, 0.5488], ["C", 0.5, 0.1667, 0.5488], ["C", 0.6667, 0.5, 0.5488], ["C", 0.8333, 0.8333, 0.5488], ["C", 0.6667, 1.0, 0.5488], ["C", 0.8333, 0.3333, 0.5488], ["C", 0.0, 0.6667, 0.5488], ["C", 0.0, 0.1667, 0.5488], ["Si", 0.1667, 0.5, 0.506], ["Si", 0.3333, 0.8333, 0.506], ["Si", 0.1667, 1.0, 0.506], ["Si", 0.3333, 0.3333, 0.506], ["Si", 0.5, 0.6667, 0.506], ["Si", 0.5, 0.1667, 0.506], ["Si", 0.6667, 0.5, 0.506], ["Si", 0.8333, 0.8333, 0.506], ["Si", 0.6667, 1.0, 0.506], ["Si", 0.8333, 0.3333, 0.506], ["Si", 0.0, 0.6667, 0.506], ["Si", 0.0, 0.1667, 0.506], ["C", 0.1667, 0.6667, 0.4917], ["C", 0.3333, 0.0, 0.4917], ["C", 0.1667, 0.1667, 0.4917], ["C", 0.3333, 0.5, 0.4917], ["C", 0.5, 0.8333, 0.4917], ["C", 0.5, 0.3333, 0.4917], ["C", 0.6667, 0.6667, 0.4917], ["C", 0.8333, 0.0, 0.4917], ["C", 0.6667, 0.1667, 0.4917], ["C", 0.8333, 0.5, 0.4917], ["C", 0.0, 0.8333, 0.4917], ["C", 0.0, 0.3333, 0.4917], ["Si", 0.1667, 0.6667, 0.449], ["Si", 0.3333, 0.0, 0.449], ["Si", 0.1667, 0.1667, 0.449], ["Si", 0.3333, 0.5, 0.449], ["Si", 0.5, 0.8333, 0.449], ["Si", 0.5, 0.3333, 0.449], ["Si", 0.6667, 0.6667, 0.449], ["Si", 0.8333, 0.0, 0.449], ["Si", 0.6667, 0.1667, 0.449], ["Si", 0.8333, 0.5, 0.449], ["Si", 0.0, 0.8333, 0.449], ["Si", 0.0, 0.3333, 0.449], ["C", 1.0, 0.5, 0.4349], ["C", 0.1667, 0.8333, 0.4349], ["C", 0.0, 0.0, 0.4349], ["C", 0.1667, 0.3333, 0.4349], ["C", 0.3333, 0.6667, 0.4349], ["C", 0.3333, 0.1667, 0.4349], ["C", 0.5, 0.5, 0.4349], ["C", 0.6667, 0.8333, 0.4349], ["C", 0.5, 1.0, 0.4349], ["C", 0.6667, 0.3333, 0.4349], ["C", 0.8333, 0.6667, 0.4349], ["C", 0.8333, 0.1667, 0.4349], ["Si", 1.0, 0.5, 0.3921], ["Si", 0.1667, 0.8333, 0.3921], ["Si", 0.0, 0.0, 0.3921], ["Si", 0.1667, 0.3333, 0.3921], ["Si", 0.3333, 0.6667, 0.3921], ["Si", 0.3333, 0.1667, 0.3921], ["Si", 0.5, 0.5, 0.3921], ["Si", 0.6667, 0.8333, 0.3921], ["Si", 0.5, 1.0, 0.3921], ["Si", 0.6667, 0.3333, 0.3921], ["Si", 0.8333, 0.6667, 0.3921], ["Si", 0.8333, 0.1667, 0.3921], ["C", 0.1667, 0.6667, 0.3778], ["C", 0.3333, 0.0, 0.3778], ["C", 0.1667, 0.1667, 0.3778], ["C", 0.3333, 0.5, 0.3778], ["C", 0.5, 0.8333, 0.3778], ["C", 0.5, 0.3333, 0.3778], ["C", 0.6667, 0.6667, 0.3778], ["C", 0.8333, 0.0, 0.3778], ["C", 0.6667, 0.1667, 0.3778], ["C", 0.8333, 0.5, 0.3778], ["C", 0.0, 0.8333, 0.3778], ["C", 0.0, 0.3333, 0.3778], ["H", 0.1667, 0.6667, 0.3536], ["H", 0.3333, 0.0, 0.3536], ["H", 0.1667, 0.1667, 0.3536], ["H", 0.3333, 0.5, 0.3536], ["H", 0.5, 0.8333, 0.3536], ["H", 0.5, 0.3333, 0.3536], ["H", 0.6667, 0.6667, 0.3536], ["H", 0.8333, 0.0, 0.3536], ["H", 0.6667, 0.1667, 0.3536], ["H", 0.8333, 0.5, 0.3536], ["H", 0.0, 0.8333, 0.3536], ["H", 0.0, 0.3333, 0.3536], ["Si", 0.0025, 0.5016, 0.0005], ["Si", 0.1658, 0.8344, 0.9999], ["Si", 0.0007, 0.9999, 1.0], ["Si", 0.1617, 0.3294, 0.0002], ["Si", 0.3381, 0.6679, 0.9997], ["Si", 0.3345, 0.1683, 0.001], ["Si", 0.5004, 0.4998, 0.9988], ["Si", 0.667, 0.8334, 0.9986], ["Si", 0.4961, 0.9974, 0.9998], ["Si", 0.6663, 0.3323, 0.0019], ["Si", 0.8284, 0.6605, 0.9991], ["Si", 0.829, 0.1676, 0.001], ["C", 0.1703, 0.6693, 0.0136], ["C", 0.3314, 0.9994, 0.0144], ["C", 0.1662, 0.1664, 0.0145], ["C", 0.332, 0.4976, 0.0131], ["C", 0.5014, 0.8334, 0.0139], ["C", 0.5004, 0.3352, 0.0144], ["C", 0.6657, 0.6664, 0.0135], ["C", 0.8333, 0.0004, 0.0132], ["C", 0.6628, 0.1644, 0.015], ["C", 0.8346, 0.4992, 0.0145], ["C", 0.9964, 0.8302, 0.0133], ["C", 0.9981, 0.3332, 0.0145], ["Si", 0.1678, 0.6675, 0.0567], ["Si", 0.3329, 0.9996, 0.0569], ["Si", 0.1665, 0.1667, 0.057], ["Si", 0.3333, 0.4994, 0.0565], ["Si", 0.5003, 0.8332, 0.0567], ["Si", 0.4999, 0.3339, 0.057], ["Si", 0.6665, 0.6666, 0.0564], ["Si", 0.8331, 0.9996, 0.0565], ["Si", 0.6657, 0.166, 0.0573], ["Si", 0.8338, 0.4999, 0.057], ["Si", 0.9989, 0.8325, 0.0565], ["Si", 0.9995, 0.3333, 0.0571], ["C", 0.1667, 0.5, 0.0711], ["C", 0.3333, 0.8333, 0.0711], ["C", 0.1667, 1.0, 0.0711], ["C", 0.3333, 0.3333, 0.0711], ["C", 0.5, 0.6667, 0.0711], ["C", 0.5, 0.1667, 0.0711], ["C", 0.6667, 0.5, 0.0711], ["C", 0.8333, 0.8333, 0.0711], ["C", 0.6667, 1.0, 0.0711], ["C", 0.8333, 0.3333, 0.0711], ["C", 0.0, 0.6667, 0.0711], ["C", 0.0, 0.1667, 0.0711], ["Si", 0.1667, 0.5, 0.1139], ["Si", 0.3333, 0.8333, 0.1139], ["Si", 0.1667, 1.0, 0.1139], ["Si", 0.3333, 0.3333, 0.1139], ["Si", 0.5, 0.6667, 0.1139], ["Si", 0.5, 0.1667, 0.1139], ["Si", 0.6667, 0.5, 0.1139], ["Si", 0.8333, 0.8333, 0.1139], ["Si", 0.6667, 1.0, 0.1139], ["Si", 0.8333, 0.3333, 0.1139], ["Si", 0.0, 0.6667, 0.1139], ["Si", 0.0, 0.1667, 0.1139], ["C", 0.1667, 0.6667, 0.1282], ["C", 0.3333, 0.0, 0.1282], ["C", 0.1667, 0.1667, 0.1282], ["C", 0.3333, 0.5, 0.1282], ["C", 0.5, 0.8333, 0.1282], ["C", 0.5, 0.3333, 0.1282], ["C", 0.6667, 0.6667, 0.1282], ["C", 0.8333, 0.0, 0.1282], ["C", 0.6667, 0.1667, 0.1282], ["C", 0.8333, 0.5, 0.1282], ["C", 0.0, 0.8333, 0.1282], ["C", 0.0, 0.3333, 0.1282], ["Si", 0.1667, 0.6667, 0.1709], ["Si", 0.3333, 0.0, 0.1709], ["Si", 0.1667, 0.1667, 0.1709], ["Si", 0.3333, 0.5, 0.1709], ["Si", 0.5, 0.8333, 0.1709], ["Si", 0.5, 0.3333, 0.1709], ["Si", 0.6667, 0.6667, 0.1709], ["Si", 0.8333, 0.0, 0.1709], ["Si", 0.6667, 0.1667, 0.1709], ["Si", 0.8333, 0.5, 0.1709], ["Si", 0.0, 0.8333, 0.1709], ["Si", 0.0, 0.3333, 0.1709], ["C", 1.0, 0.5, 0.185], ["C", 0.1667, 0.8333, 0.185], ["C", 0.0, 0.0, 0.185], ["C", 0.1667, 0.3333, 0.185], ["C", 0.3333, 0.6667, 0.185], ["C", 0.3333, 0.1667, 0.185], ["C", 0.5, 0.5, 0.185], ["C", 0.6667, 0.8333, 0.185], ["C", 0.5, 1.0, 0.185], ["C", 0.6667, 0.3333, 0.185], ["C", 0.8333, 0.6667, 0.185], ["C", 0.8333, 0.1667, 0.185], ["Si", 1.0, 0.5, 0.2278], ["Si", 0.1667, 0.8333, 0.2278], ["Si", 0.0, 0.0, 0.2278], ["Si", 0.1667, 0.3333, 0.2278], ["Si", 0.3333, 0.6667, 0.2278], ["Si", 0.3333, 0.1667, 0.2278], ["Si", 0.5, 0.5, 0.2278], ["Si", 0.6667, 0.8333, 0.2278], ["Si", 0.5, 1.0, 0.2278], ["Si", 0.6667, 0.3333, 0.2278], ["Si", 0.8333, 0.6667, 0.2278], ["Si", 0.8333, 0.1667, 0.2278], ["C", 0.1667, 0.6667, 0.2421], ["C", 0.3333, 0.0, 0.2421], ["C", 0.1667, 0.1667, 0.2421], ["C", 0.3333, 0.5, 0.2421], ["C", 0.5, 0.8333, 0.2421], ["C", 0.5, 0.3333, 0.2421], ["C", 0.6667, 0.6667, 0.2421], ["C", 0.8333, 0.0, 0.2421], ["C", 0.6667, 0.1667, 0.2421], ["C", 0.8333, 0.5, 0.2421], ["C", 0.0, 0.8333, 0.2421], ["C", 0.0, 0.3333, 0.2421], ["H", 0.1667, 0.6667, 0.2663], ["H", 0.3333, 0.0, 0.2663], ["H", 0.1667, 0.1667, 0.2663], ["H", 0.3333, 0.5, 0.2663], ["H", 0.5, 0.8333, 0.2663], ["H", 0.5, 0.3333, 0.2663], ["H", 0.6667, 0.6667, 0.2663], ["H", 0.8333, 0.0, 0.2663], ["H", 0.6667, 0.1667, 0.2663], ["H", 0.8333, 0.5, 0.2663], ["H", 0.0, 0.8333, 0.2663], ["H", 0.0, 0.3333, 0.2663], ["Zr", 0.275, 0.7334, 0.6934], ["O", 0.3087, 0.3052, 0.7137], ["Zr", 0.1438, 0.1902, 0.7463], ["O", 0.5245, 0.8393, 0.8969], ["O", 0.0556, 0.145, 0.7916], ["O", 0.7446, 0.5667, 0.8082], ["Tm", 0.4637, 0.1774, 0.8645], ["O", 0.35, 0.661, 0.962], ["O", 0.6598, 0.3412, 0.659], ["O", 0.4832, 0.3913, 0.7695], ["Zr", 0.6475, 0.1442, 0.684], ["Zr", 0.9054, 0.3702, 0.8774], ["O", 0.3332, 0.453, 0.8319], ["O", 0.8179, 0.1706, 0.964], ["Tm", 0.6397, 0.1582, 0.9362], ["Tm", 0.2067, 0.0152, 0.6849], ["O", 0.839, 0.6711, 0.6578], ["O", 0.0385, 0.3173, 0.8517], ["O", 0.0955, 0.5646, 0.7065], ["Zr", 0.9734, 0.7077, 0.8206], ["O", 0.728, 0.9428, 0.8323], ["Zr", 0.6561, 0.006, 0.8654], ["O", 0.7154, 0.2297, 0.8549], ["Tm", 0.023, 0.3426, 0.6862], ["O", 0.0225, 0.5165, 0.9634], ["O", 0.4919, 0.9963, 0.6574], ["Tm", 0.5528, 0.8836, 0.7564], ["O", 0.0139, 0.0103, 0.9626], ["O", 0.259, 0.1654, 0.8561], ["O", 0.3018, 0.9969, 0.8991], ["Zr", 0.4795, 0.2023, 0.7548], ["O", 0.0452, 0.3419, 0.908], ["O", 0.7795, 0.1284, 0.9021], ["O", 0.0481, 0.9978, 0.719], ["O", 0.8283, 0.4609, 0.9098], ["O", 0.2563, 0.8891, 0.7162], ["O", 0.5708, 0.6653, 0.7736], ["O", 0.4674, 0.9818, 0.8529], ["O", 0.9515, 0.8847, 0.8377], ["O", 0.6631, 0.8287, 0.9614], ["Zr", 0.485, 0.3629, 0.6847], ["O", 0.6474, 0.6243, 0.9081], ["O", 0.3269, 0.6632, 0.6566], ["O", 0.6896, 0.8398, 0.6586], ["O", 0.2613, 0.087, 0.7611], ["O", 0.829, 0.1754, 0.6582], ["Tm", 0.9874, 0.6644, 0.9317], ["O", 0.3324, 0.1671, 0.9641], ["O", 0.2306, 0.3999, 0.7647], ["O", 0.53, 0.3175, 0.8258], ["O", 0.6057, 0.5228, 0.715], ["Zr", 0.1799, 0.5035, 0.936], ["O", 0.9843, 0.484, 0.655], ["Tm", 0.2207, 0.3356, 0.8758], ["Zr", 0.8734, 0.9595, 0.8006], ["O", 0.1246, 0.1306, 0.906], ["O", 0.141, 0.3225, 0.9629], ["Tm", 0.8785, 0.5357, 0.6896], ["O", 0.5587, 0.0817, 0.7714], ["O", 0.9054, 0.8119, 0.7793], ["Tm", 0.1095, 0.3606, 0.8053], ["O", 0.1458, 0.8133, 0.8515], ["Tm", 0.9569, 0.1426, 0.9331], ["Zr", 0.5097, 0.482, 0.8098], ["O", 0.9846, 0.2274, 0.7297], ["O", 0.1739, 0.8293, 0.6582], ["O", 0.0143, 0.9875, 0.6576], ["O", 0.9248, 0.5097, 0.8422], ["O", 0.5422, 0.2733, 0.9082], ["Tm", 0.3063, 0.8141, 0.8817], ["O", 0.8165, 0.6346, 0.9621], ["O", 0.6633, 0.3303, 0.9648], ["O", 0.8975, 0.303, 0.7898], ["O", 0.1567, 0.8402, 0.9622], ["O", 0.7111, 0.3629, 0.7616], ["O", 0.5108, 0.5048, 0.9612], ["Tm", 0.8459, 0.8389, 0.6869], ["O", 0.4103, 0.7179, 0.7246], ["O", 0.0832, 0.7075, 0.7864], ["O", 0.4973, 0.5011, 0.655], ["Tm", 0.4164, 0.5263, 0.7387], ["O", 0.019, 0.8516, 0.9086], ["Zr", 0.1044, 0.9664, 0.87], ["Zr", 0.1911, 0.0211, 0.9361], ["Tm", 0.7475, 0.3581, 0.8124], ["O", 0.6516, 0.0321, 0.7189], ["O", 0.9018, 0.7003, 0.7216], ["Tm", 0.0941, 0.8494, 0.75], ["O", 0.773, 0.0046, 0.7672], ["O", 0.1625, 0.3264, 0.6563], ["O", 0.8138, 0.3204, 0.7083], ["O", 0.3422, 0.5192, 0.9084], ["O", 0.5001, 0.1935, 0.7094], ["O", 0.3481, 0.1839, 0.6556], ["Tm", 0.7377, 0.5917, 0.7574], ["Zr", 0.6427, 0.4614, 0.9312], ["O", 0.1454, 0.6331, 0.9068], ["Zr", 0.8022, 0.2128, 0.7501], ["Zr", 0.5312, 0.6946, 0.9284], ["O", 0.4922, 0.997, 0.9632]]}, "definitions": "The barrier for holes is the channel's valence edge less the insulator's, and that for electrons is the insulator's conduction edge less the channel's. By our own rule, the glass's valence edge passes over one filled level for every 20 anions, which in oxides usually puts it 0.2 to 0.7 eV under the highest, and with nitrogen can put it further. Its conduction edge passes over up to as many empty levels that are spread over fewer than ten atoms.", "run_times": ["r²SCAN and HSE06 on the channel's crystal in our DFT code (8 atoms): 8 s on 16 vCPUs (Intel Xeon).", "melt, quench and vibrations of the glass with PET-MAD, 6 runs (99 atoms): 1,670 to 2,918 s each on 4 vCPUs (AMD EPYC).", "r²SCAN relaxation of the glass in our DFT code, 6 runs (99 atoms): 183 to 758 s each on 16 vCPUs (Intel Xeon).", "levels of the glass in our DFT code, once with HSE06 and twice with dielectric-dependent PBE0, 6 runs (99 atoms): 247 to 426 s each on 16 vCPUs (Intel Xeon).", "melt and quench of the insulator on the channel with PET-MAD, 10 runs (268 atoms): 1,160 to 2,549 s each on 16 vCPUs (AMD EPYC).", "r²SCAN relaxation of the stack in our DFT code, 10 runs (364 atoms): 274 to 858 s each on 16 vCPUs (Intel Xeon)."]}